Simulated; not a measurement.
{"formula": "MgZnO2", "space_group": "P3m1", "property": "band gap under pressure", "method": {"name": "r²SCAN, from cells of slightly less and more volume with the shape and atoms relaxed, at 0 K", "program": "dft", "known_error": "In our tests of r²SCAN on nine mostly stiff crystals without moments, the gap's dE/d ln V was on average 1.0 eV from the measured one and its dE/dP 7 meV per GPa, though a soft crystal's error per GPa can be many times that."}, "notes": ["The remaining notes are on the crystal's structure and ground state.", "The gap of an oxide of Zn, Cd, In or tetravalent Sn in r²SCAN is often half the real one."], "caution": "The crystal's structure or ground state is in some doubt; see the notes after the results.", "values": {"gap_slope_with_pressure_meV_per_GPa": 25.2, "gap_slope_with_log_volume_eV": -3.42, "least_direct_gap_slope_with_log_volume_eV": -3.42, "hydrostatic_bulk_modulus_GPa": 136}, "structure": {"cell": {"a": 3.092, "c": 5.162}, "sites": [["Mg", "1a", 0, 0, 0], ["Zn", "1b", "1/3", "2/3", 0.4734], ["O", "1b", "1/3", "2/3", 0.834], ["O", "1c", "2/3", "1/3", 0.2823]], "relaxed_in": "r²SCAN", "starting_structure": "a calculated one from the Alexandria database"}, "ground_state": {"method": "r²SCAN", "program": "dft", "energy_above_hull_meV_per_atom": 89, "band_gap_eV": 2.49, "magnetic_order": "none"}, "notes_on_the_results": {"notes": ["With 2% less and more volume (steps of 0.02 in ln V), and the shape and atoms relaxed, the pressure changes by +2.83 and −2.60 GPa, which is a bulk modulus of 136 GPa. Each 1% of volume changes a by 0.38% and c by 0.24%.", "The r²SCAN gap changes by +69 meV when squeezed and by −68 meV when stretched, so dE/d ln V is −3.42 eV and dE/dP is 25.2 meV per GPa.", "The gap stays direct, so the least direct gap has nearly the same slope.", "The remaining notes are on the crystal's structure and ground state.", "Another structure of this formula, one from the Materials Project in space group R-3m, lies 39 meV per atom below the crystal."]}, "run_times": {"this_property": ["r²SCAN relaxation in a fixed cell, 5 runs (4 atoms, 1,029 k-points): from 9 s (1 step) to 17 s (4 steps) on 4 vCPUs (AMD EPYC), summing to 64 s.", "r²SCAN single point with band energies, 3 runs (4 atoms, 243 k-points, bands at 68 k-points): 6 to 7 s each on 4 vCPUs (AMD EPYC), summing to 20 s.", "Together these used 5.6 vCPU-minutes."]}}